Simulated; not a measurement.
{"formula": "C38H12F10N4", "space_group": "P-1", "property": "orbital make-up of the electronic states", "method": {"name": "r²SCAN+rVV10, with Löwdin's projections of the states", "program": "our DFT code", "known_error": "In our tests on 61 crystals, our DFT code and VASP agreed within 0.05 eV on a centre and 1 point on a share nine times in ten, but another choice of orbitals often changes a share by 10 to 60% of itself, and typically moves a centre by 0.1 eV, or by 0.3 for an early metal's d and 0.7 for a metal's p."}, "notes": ["Our DFT code projects the states on free atoms' orbitals, made orthogonal by Löwdin's method, and our own script averages over energy, so counts and shares are approximate.", "A shell's centre is the mean energy of the middle 80% of its filled states, over all its element's atoms, and its marks are the means around their 10% and 90% points. Its count includes its share of the bonds, so a formally empty shell has one too.", "Energies are from the valence-band top, and states are counted down to −12 eV. A shell may have gaps between its marks, so its centre is a mean and needn't be a level. Weight in a distant band can pull a mark far out, and the centre too.", "The shares of the highest filled and the lowest empty state are means over any states that are degenerate with them. Those within 0.3 eV can differ, since a flatter band nearby can outweigh that state.", "The rest of the states lies in shells that aren't named, such as most elements' outer s, or in no orbital, as between the atoms."], "caution": "Some of these results are doubtful; see the notes after them.", "structure": {"cell": {"a": 6.646, "b": 8.174, "c": 13.058, "alpha": 81.39, "beta": 75.68, "gamma": 84.1}, "sites": [["C", "2i", -0.0026, 0.2204, 0.1872], ["C", "2i", 0.0087, 0.655, 0.3325], ["C", "2i", 0.0119, 0.7642, 0.4921], ["C", "2i", 0.0341, 0.3105, 0.0857], ["C", "2i", 0.0661, 0.0541, 0.2029], ["C", "2i", 0.0911, 0.3147, 0.5649], ["C", "2i", 0.1381, 0.236, 0.9964], ["C", "2i", 0.1748, 0.9781, 0.1149], ["C", "2i", 0.2071, 0.0702, 0.0119], ["C", "2i", 0.2098, 0.7008, 0.285], ["C", "2i", 0.2146, 0.8077, 0.4479], ["C", "2i", 0.2746, 0.8147, 0.0975], ["C", "2i", 0.3029, 0.6814, 0.171], ["C", "2i", 0.3116, 0.7747, 0.3453], ["C", "2i", 0.3495, 0.8286, 0.9822], ["C", "2i", 0.4046, 0.525, 0.1513], ["C", "2i", 0.4246, 0.3949, 0.2342], ["C", "2i", 0.4873, 0.7421, 0.8108], ["C", "2i", 0.4906, 0.4609, 0.0526], ["H", "2i", 0.0212, 0.56, 0.9225], ["H", "2i", 0.0324, -0.011, 0.2829], ["H", "2i", 0.0863, 0.7189, 0.7451], ["H", "2i", 0.167, 0.3029, 0.9164], ["H", "2i", 0.3763, 0.4028, 0.3184], ["H", "2i", 0.4464, 0.8658, 0.7775], ["N", "2i", 0.3129, 0.9757, 0.933], ["N", "2i", 0.4464, 0.705, 0.9204], ["F", "2i", 0.0843, 0.2019, 0.4105], ["F", "2i", 0.0957, 0.4167, 0.7219], ["F", "2i", 0.2841, 0.3598, 0.5209], ["F", "2i", 0.3115, 0.8837, 0.5034], ["F", "2i", 0.504, 0.8216, 0.3036]], "relaxed_in": "r²SCAN+rVV10", "starting_structure": "a measured one from the Crystallography Open Database"}, "values": {"filled_shells": {"C 2p": {"electrons_per_atom": 2.5, "centre_eV": -5.84, "lower_mark_eV": -10.3, "upper_mark_eV": -1.6}, "H 1s": {"electrons_per_atom": 0.7, "centre_eV": -6.62, "lower_mark_eV": -10.5, "upper_mark_eV": -3.9}, "N 2p": {"electrons_per_atom": 3.3, "centre_eV": -5.15, "lower_mark_eV": -10.0, "upper_mark_eV": -1.4}, "F 2p": {"electrons_per_atom": 5.0, "centre_eV": -7.56, "lower_mark_eV": -10.4, "upper_mark_eV": -4.8}}, "shares_within_0.3_eV_of_the_valence_band_top_percent": {"C 2p": 91, "N 2p": 8, "the rest": 1}, "shares_within_0.3_eV_of_the_conduction_band_bottom_percent": {"C 2p": 84, "N 2p": 13, "the rest": 3}, "shares_of_the_highest_filled_state_percent": {"C 2p": 93, "N 2p": 6, "the rest": 1}, "shares_of_the_lowest_empty_state_percent": {"C 2p": 84, "N 2p": 12, "the rest": 3}}, "ground_state": {"method": "r²SCAN+rVV10", "program": "our DFT code", "energy_above_hull_meV_per_atom": 354, "magnetic_order": "none"}, "notes_on_the_results": {"notes": ["What a shell has below the lowest energy that is counted, as in the 2s bands of N, O and F, is left out, so its count can be short. That limit may run through a band here, so the marks and centres of C 2p, H 1s, N 2p and F 2p may depend on it.", "The remaining notes are on the crystal's structure and ground state.", "Its volume ends 5% smaller than in the measured structure from which it began. The calculation leaves out thermal and zero-point expansion.", "In our tests on crystals of molecules, so narrow a gap in r²SCAN+rVV10 was typically 25 to 40% narrower than HSE06's, which may itself be too narrow."]}, "run_times": {"this_property": ["Our DFT code, r²SCAN+rVV10 single point with density of states (64 atoms, 36 k-points, 315-point k-mesh for the density of states): 3.3 min on 16 vCPUs (AMD EPYC)."]}}